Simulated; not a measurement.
{"formula": "NbOBr3", "space_group": "P-42_1m", "property": "band gap under pressure", "method": {"name": "r²SCAN+rVV10, from cells of slightly less and more volume with the shape and atoms relaxed, at 0 K", "program": "dft", "known_error": "In our tests of r²SCAN on nine mostly stiff crystals without moments, the gap's dE/d ln V was on average 1.0 eV from the measured one and its dE/dP 7 meV per GPa, though a soft crystal's error per GPa can be many times that."}, "notes": ["Its molecules, chains or layers are only weakly bound to one another, so the modulus, and any slope per GPa, is rough.", "The remaining notes are on the crystal's structure and ground state.", "The gap of a halide in r²SCAN+rVV10 is typically 25 to 35% too narrow, by our tests."], "caution": "Some of these results are doubtful; see the notes after them.", "structure": {"cell": {"a": 11.576, "c": 3.884}, "sites": [["Nb", "4e", 0.1255, 0.6255, 0.204], ["O", "4e", 0.1153, 0.6153, 0.7458], ["Br", "4e", 0.3933, 0.8933, 0.7381], ["Br", "8f", 0.1058, 0.8346, 0.2532]], "relaxed_in": "r²SCAN+rVV10", "starting_structure": "a calculated one from the Materials Project"}, "values": {"gap_slope_with_pressure_meV_per_GPa": -23.6, "gap_slope_with_log_volume_eV": 0.37, "least_direct_gap_slope_with_log_volume_eV": 0.37, "hydrostatic_bulk_modulus_GPa": 15.8}, "ground_state": {"method": "r²SCAN+rVV10", "program": "dft", "energy_above_hull_meV_per_atom": 0, "band_gap_eV": 2.23, "magnetic_order": "none"}, "notes_on_the_results": {"notes": ["With 2% less and more volume (steps of 0.02 in ln V), and the shape and atoms relaxed, the pressure changes by +0.34 and −0.29 GPa, which is a bulk modulus of 15.8 GPa. Each 1% of volume changes a by 0.45% and c by 0.11%.", "The r²SCAN+rVV10 gap changes by −7 meV when squeezed and by +8 meV when stretched, so dE/d ln V is 0.37 eV and dE/dP is −23.6 meV per GPa.", "The gap stays direct, so the least direct gap has nearly the same slope.", "A slope of under 1 eV in the volume is within the method's error, so even its sign is unsure."]}, "run_times": {"this_property": ["r²SCAN+rVV10 relaxation in a fixed cell, 5 runs (20 atoms, 80 k-points): from 13 s (1 step) to 40 s (6 steps) on 16 vCPUs (AMD EPYC), summing to 2.4 min.", "r²SCAN+rVV10 single point with band energies, 2 runs (20 atoms, 16 k-points, bands at 19 k-points): 11 to 12 s each on 16 vCPUs (AMD EPYC).", "r²SCAN+rVV10 single point with band energies (20 atoms, 16 k-points, bands at 11 k-points): 20 s on 4 vCPUs (AMD EPYC).", "Together these used 46 vCPU-minutes."]}}